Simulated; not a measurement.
{"material": "P6₃/mmc Ru(10-10) on C2/m Ni₃Sn₄(100)", "family": "joints between two conductors", "design": {"substrate": "Ni3Sn4", "film": "Ru", "fit": 1}, "method": "One abrupt interface between two stoichiometric slabs in vacuum, at 0 K, with the film strained to the substrate. Indices are on the axes of each space group's standard setting. Each crystal was relaxed beforehand in r²SCAN+rVV10 in VASP. The learned potential PET-MAD ranked its faces and endings, and with D3 chose the arrangement, and but for magnetic metals and some other magnets set the film's thinning and inner displacements and each slab's far face, which DFT holds as they are. r²SCAN+rVV10 in our DFT code (PAW, 480 eV, dipole correction) relaxed up to 6 Å on each side of the interface, and the same atoms of each slab alone, for up to three pairs of endings. The values are those of the pair with the highest work of separation less the cost of its two cuts, which is the potential's less what the bare slabs gain in DFT.", "check_against_measurements": {"summary": "The works were compared with published values for 30 pairs. The 6 pairs of solid elements, whose values rest on estimated surface energies, were 0.27 J/m² off (root mean square), but the 24 of a metal on a carbide, nitride or boride, mostly measured as liquid drops and then raised by 28% (the median by which the solid metals' calculated surface energies exceed their liquids' measured surface tensions), were 1.3 J/m² too high on average, and their differences hardly beat predicting none (1.15 against 1.26 J/m²). The work functions of 41 faces, nearly all of elements, were 0.31 eV off, and 0.11 eV too low on average. Works between other compounds, and the distance, are unchecked. About a fifth of the library was added after this comparison: most of its magnets, ordered alloys and semimetals, every crystal of over 24 atoms, and those with Pr, Nd or a noble gas.", "properties": {"work of separation": {"bar": "missed, with an error in a change of 1.18 J/m², against a bar of 0.45 and 1.44 for predicting no change", "least_change_taken_as_resolved": "1.45 J/m²"}, "contact potential": {"bar": "missed, with an error in a change of 0.41 eV, against a bar of 0.30 and 0.82 for predicting no change", "least_change_taken_as_resolved": "0.45 eV"}}}, "warnings": ["Nothing tests how far the two crystals would react in time, or whether this interface could be grown. Other faces, endings or oxygen contents can give very different values."], "caution": "Some of these results are doubtful; see the notes after them.", "substrate": {"formula": "Ni3Sn4", "space_group": "C2/m", "lattice_lengths_A": [12.135, 4.041, 5.201], "face": "(100)", "cells_in_the_ending": 1, "outer_planes_before_relaxing": "Ni, Sn at 0.8 Å, Sn at 2.0 Å, Ni at 2.5 Å", "on_the_relaxed_bare_face": "each element's outermost atom lies at a depth of 0.0 Å for Ni and 0.4 Å for Sn", "bare_work_function_eV": 4.38}, "film": {"formula": "Ru", "space_group": "P6_3/mmc", "lattice_lengths_A": [2.699, 2.699, 4.267], "face": "(10-10)", "cells_in_the_ending": 1, "outer_planes_before_relaxing": "Ru, Ru at 0.8 Å, Ru at 2.3 Å", "note": "The lattice lengths are the unstrained crystal's, and the bare levels the strained film's.", "bare_work_function_eV": 4.87}, "fit": "7 cells of Ru(10-10) on 4 of Ni₃Sn₄(100), with [1-21-3] along [001], in 84.1 Å² and 126 atoms; the film is strained by +3.0% and +1.2% in the plane and −1.1% along its normal", "values": {"work_of_separation_J_per_m2": 3.75, "shortest_distance_across_A": 2.31, "contact_potential_eV": 0.49}, "standard_errors": {}, "definitions": {"work_of_separation_J_per_m2": "The energy to part the interface into two relaxed slabs, with the film still strained.", "shortest_distance_across_A": "The shortest distance between an atom of the substrate and one of the film.", "contact_potential_eV": "The film's work function less the substrate's, on the bare faces that join."}, "search": ["the learned potential PET-MAD, with D3's dispersion, relaxed 30 placings of 3 pairs of endings, and has a work of separation of 3.69 J/m² for this one", "Ni₃Sn₄ ends, before relaxing and in one cell of its face, in Ni, Sn at 0.8 Å, Sn at 2.0 Å, Ni at 2.5 Å", "Ru ends, before relaxing and in one cell of its face, in Ru, Ru at 0.8 Å, Ru at 2.3 Å"], "other_endings": ["in the same DFT with Ni₃Sn₄ ending in Sn, Ni at 0.5 Å, Ni at 1.3 Å, Sn at 1.8 Å, which ranks 0.51 J/m² behind: contact potential +0.51 eV and work of separation 3.14 J/m², with a bare work function of 4.36 eV for Ni₃Sn₄ and Ru–Ni nearest across (its joined cell's furthest atom, of Sn, moved 0.50 Å)", "in the same DFT with Ni₃Sn₄ ending in Sn, Ni at 0.8 Å, Sn at 1.7 Å, Sn at 2.9 Å, which ranks 0.59 J/m² behind: contact potential +0.47 eV and work of separation 3.06 J/m², with a bare work function of 4.40 eV for Ni₃Sn₄ and Ru–Sn nearest across (its joined cell's furthest atom, of Sn, moved 1.27 Å; less sure, for a rearranged joined cell)"], "bonding": "shortest distance across 2.31 Å (Ru–Ni, the film's atom first); contacts within 1.17 times their covalent radii and 0.7 Å of both atoms' shortest: Ru–Ni 19.0 per nm² at 2.31–2.97 Å, Ru–Sn 20.2 per nm² at 2.50–3.22 Å", "structure": {"cell_A": [[0.0, 5.201, 0.0], [-16.162, 0.0, 0.0], [0.0, 0.0, 35.84]], "symbols": "Sn Sn Ni Ni Sn Sn Ni Sn Sn Ni Ni Sn Sn Ni Sn Sn Ni Ni Sn Sn Ni Sn Sn Ni Ni Sn Sn Ni Sn Sn Ni Ni Sn Sn Ni Sn Sn Ni Ni Sn Sn Ni Sn Sn Ni Ni Sn Sn Ni Sn Sn Ni Ni Sn Sn Ni Ru Ru Ru Ru Ru Ru Ru Ru Ru Ru Ru Ru Ru Ru Ru Ru Ru Ru Ru Ru Ru Ru Ru Ru Ru Ru Ru Ru Ru Ru Ru Ru Ru Ru Ru Ru Ru Ru Ru Ru Ru Ru Ru Ru Ru Ru Ru Ru Ru Ru Ru Ru Ru Ru Ru Ru Ru Ru Ru Ru Ru Ru Ru Ru Ru Ru Ru Ru Ru Ru", "substrate_atoms": 56, "positions_from_the_learned_potential_A": [[-10.1, 0.59, 7.09], [-12.13, 3.58, 8.02], [-12.13, 1.03, 8.8], [-10.1, 4.71, 9.54], [-10.1, 2.15, 9.98], [-12.12, 4.99, 11.15], [-10.1, 3.62, 12.03], [-8.07, 2.22, 12.89], [-10.09, 5.1, 14.02], [-10.13, 2.52, 14.63], [-8.11, 0.96, 15.22], [-11.91, 3.76, 16.14], [-10.29, 1.27, 17.18], [-14.11, 4.01, 17.38], [-6.06, 0.59, 7.09], [-8.09, 3.58, 8.02], [-8.08, 1.03, 8.8], [-6.06, 4.71, 9.54], [-6.06, 2.15, 9.98], [-8.08, 4.99, 11.15], [-6.06, 3.62, 12.03], [-4.05, 2.26, 12.89], [-6.03, 5.11, 14.02], [-6.03, 2.58, 14.63], [-3.98, 1.07, 15.24], [-8.18, 3.48, 15.95], [-5.98, 1.17, 16.77], [-8.12, 0.02, 17.61], [-2.02, 0.59, 7.09], [-4.04, 3.58, 8.02], [-4.04, 1.03, 8.8], [-2.02, 4.71, 9.54], [-2.02, 2.15, 9.98], [-4.04, 4.99, 11.15], [-2.02, 3.62, 12.03], [-0.02, 2.23, 12.84], [-2.06, 5.12, 14.01], [-2.07, 2.56, 14.62], [-0.04, 1.04, 15.16], [-3.85, 3.82, 16.31], [-2.16, 1.37, 17.1], [-6.09, 3.65, 17.49], [-14.14, 0.59, 7.09], [-0.0, 3.58, 8.02], [-0.0, 1.03, 8.8], [-14.14, 4.71, 9.54], [-14.14, 2.15, 9.98], [-0.0, 4.99, 11.15], [-14.14, 3.62, 12.03], [-12.1, 2.25, 12.85], [-14.09, 5.14, 14.02], [-14.13, 2.6, 14.48], [-12.06, 1.08, 15.21], [-0.09, 3.59, 15.87], [-14.09, 1.49, 16.71], [-0.01, 0.16, 17.53], [-9.35, 0.59, 28.75], [-9.35, 3.2, 28.13], [-8.2, 5.05, 26.61], [-8.2, 2.45, 25.86], [-9.35, 0.59, 24.27], [-9.36, 3.21, 23.53], [-8.22, 5.08, 21.98], [-8.22, 2.5, 21.23], [-9.36, 0.6, 19.72], [-9.33, 3.24, 18.91], [-11.66, 2.08, 28.75], [-11.66, 4.68, 28.13], [-10.5, 1.34, 26.61], [-10.51, 3.94, 25.86], [-11.66, 2.08, 24.27], [-11.65, 4.67, 23.54], [-10.53, 1.35, 21.95], [-10.52, 3.94, 21.16], [-11.68, 2.06, 19.68], [-11.74, 4.64, 18.83], [-13.97, 3.57, 28.75], [-13.97, 0.97, 28.13], [-12.81, 2.82, 26.61], [-12.82, 0.22, 25.86], [-13.97, 3.56, 24.27], [-13.97, 0.96, 23.54], [-12.8, 2.8, 21.98], [-12.79, 0.19, 21.25], [-13.96, 3.5, 19.77], [-14.05, 0.82, 19.12], [-2.42, 1.34, 28.75], [-2.42, 3.94, 28.13], [-1.27, 0.6, 26.61], [-1.27, 3.19, 25.86], [-2.43, 1.34, 24.27], [-2.43, 3.93, 23.53], [-1.3, 0.59, 22.0], [-1.25, 3.18, 21.2], [-2.42, 1.37, 19.72], [-2.38, 3.99, 18.81], [-0.12, 5.05, 28.75], [-0.12, 2.45, 28.13], [-15.12, 4.31, 26.61], [-15.13, 1.71, 25.86], [-0.12, 5.05, 24.27], [-0.13, 2.46, 23.54], [-15.11, 4.3, 21.99], [-15.15, 1.72, 21.27], [-0.16, 5.07, 19.84], [-0.03, 2.52, 18.87], [-4.73, 2.82, 28.75], [-4.73, 0.23, 28.13], [-3.58, 2.08, 26.61], [-3.58, 4.68, 25.86], [-4.74, 2.82, 24.27], [-4.73, 0.22, 23.52], [-3.57, 2.08, 21.95], [-3.56, 4.67, 21.17], [-4.72, 2.85, 19.65], [-4.72, 0.21, 18.92], [-7.04, 4.31, 28.75], [-7.04, 1.71, 28.13], [-5.89, 3.57, 26.61], [-5.89, 0.97, 25.86], [-7.04, 4.31, 24.27], [-7.04, 1.71, 23.53], [-5.86, 3.56, 21.95], [-5.86, 0.96, 21.19], [-7.04, 4.34, 19.72], [-7.06, 1.78, 19.07]], "relaxed_positions_A": [[-10.1, 0.59, 7.09], [-12.13, 3.58, 8.02], [-12.13, 1.03, 8.8], [-10.1, 4.71, 9.54], [-10.1, 2.15, 9.98], [-12.12, 4.99, 11.15], [-10.1, 3.62, 12.03], [-8.09, 2.22, 12.89], [-10.12, 5.1, 14.03], [-10.13, 2.52, 14.62], [-8.13, 0.99, 15.24], [-11.92, 3.78, 16.16], [-10.28, 1.29, 17.22], [-14.12, 4.07, 17.38], [-6.06, 0.59, 7.09], [-8.09, 3.58, 8.02], [-8.08, 1.03, 8.8], [-6.06, 4.71, 9.54], [-6.06, 2.15, 9.98], [-8.08, 4.99, 11.15], [-6.06, 3.62, 12.03], [-4.05, 2.27, 12.88], [-6.05, 5.12, 14.02], [-6.03, 2.6, 14.62], [-4.0, 1.08, 15.24], [-8.17, 3.5, 15.94], [-5.97, 1.2, 16.78], [-8.1, 0.01, 17.63], [-2.02, 0.59, 7.09], [-4.04, 3.58, 8.02], [-4.04, 1.03, 8.8], [-2.02, 4.71, 9.54], [-2.02, 2.15, 9.98], [-4.04, 4.99, 11.15], [-2.02, 3.62, 12.03], [-0.03, 2.22, 12.82], [-2.08, 5.12, 14.01], [-2.08, 2.56, 14.61], [-0.06, 1.07, 15.16], [-3.86, 3.85, 16.3], [-2.17, 1.44, 17.11], [-6.07, 3.68, 17.51], [-14.14, 0.59, 7.09], [-0.0, 3.58, 8.02], [-0.0, 1.03, 8.8], [-14.14, 4.71, 9.54], [-14.14, 2.15, 9.98], [-0.0, 4.99, 11.15], [-14.14, 3.62, 12.03], [-12.1, 2.25, 12.86], [-14.1, 5.14, 14.04], [-14.14, 2.6, 14.46], [-12.08, 1.1, 15.26], [-0.09, 3.63, 15.85], [-14.14, 1.56, 16.73], [-0.05, 0.17, 17.55], [-9.34, 0.61, 28.76], [-9.34, 3.22, 28.14], [-8.18, 5.07, 26.62], [-8.19, 2.47, 25.87], [-9.34, 0.61, 24.28], [-9.35, 3.22, 23.54], [-8.2, 5.09, 21.98], [-8.21, 2.51, 21.23], [-9.33, 0.6, 19.73], [-9.32, 3.26, 18.94], [-11.65, 2.1, 28.76], [-11.65, 4.7, 28.14], [-10.49, 1.36, 26.62], [-10.5, 3.96, 25.87], [-11.65, 2.1, 24.28], [-11.64, 4.69, 23.55], [-10.51, 1.36, 21.96], [-10.51, 3.96, 21.17], [-11.65, 2.06, 19.7], [-11.73, 4.65, 18.86], [-13.96, 3.58, 28.76], [-13.96, 0.99, 28.14], [-12.8, 2.84, 26.62], [-12.8, 0.24, 25.87], [-13.96, 3.58, 24.28], [-13.96, 0.98, 23.55], [-12.78, 2.82, 21.98], [-12.79, 0.2, 21.24], [-13.94, 3.52, 19.77], [-14.02, 0.86, 19.12], [-2.41, 1.36, 28.76], [-2.41, 3.96, 28.14], [-1.26, 0.61, 26.62], [-1.26, 3.21, 25.87], [-2.41, 1.35, 24.28], [-2.42, 3.95, 23.54], [-1.28, 0.61, 22.0], [-1.25, 3.21, 21.2], [-2.41, 1.39, 19.74], [-2.36, 3.99, 18.82], [-0.1, 5.07, 28.76], [-0.1, 2.47, 28.14], [-15.11, 4.33, 26.62], [-15.11, 1.73, 25.87], [-0.11, 5.07, 24.28], [-0.11, 2.47, 23.55], [-15.11, 4.32, 21.99], [-15.14, 1.74, 21.26], [-0.15, 5.07, 19.84], [-0.03, 2.54, 18.87], [-4.72, 2.84, 28.76], [-4.72, 0.24, 28.14], [-3.57, 2.1, 26.62], [-3.57, 4.7, 25.87], [-4.72, 2.84, 24.28], [-4.72, 0.24, 23.53], [-3.56, 2.1, 21.96], [-3.56, 4.69, 21.18], [-4.71, 2.88, 19.66], [-4.71, 0.23, 18.94], [-7.03, 4.33, 28.76], [-7.03, 1.73, 28.14], [-5.88, 3.59, 26.62], [-5.88, 0.98, 25.87], [-7.03, 4.33, 24.28], [-7.03, 1.73, 23.54], [-5.85, 3.59, 21.97], [-5.85, 0.99, 21.2], [-7.03, 4.34, 19.74], [-7.04, 1.78, 19.08]], "largest_force_eV_per_A": 0.02}, "notes_on_the_results": {"warnings": ["The joined cell has rearranged, moving an atom of Ni in Ni₃Sn₄ by 2.6 Å, and another search could end elsewhere.", "Alone, the slab of Ni₃Sn₄ has rearranged, moving an atom of Ni by 2.5 Å. Its bare levels are that slab's, and the work is measured against it."]}, "run_times": ["structure search with the learned potential PET-MAD and D3 (126 atoms): 372 s on 16 vCPUs (AMD EPYC).", "r²SCAN+rVV10 relaxation of a slab in our DFT code, 7 runs (56 to 126 atoms): 63 to 517 s each on 16 vCPUs (AMD EPYC).", "r²SCAN+rVV10 single point of a slab in our DFT code, 7 runs (56 to 126 atoms): 32 to 300 s each on 16 vCPUs (AMD EPYC, Intel Xeon)."]}